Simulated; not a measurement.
{"formula": "CeNi2Al5", "space_group": "Immm", "property": "optical response and colour of a metal", "method": {"name": "r²SCAN", "program": "dft", "known_error": "In our tests on 21 metals, its reflectance near 633 nm missed the measured one by 4 percentage points in the median, but by 19 to 28 in copper, TiN and AuAl₂, and in an earlier test by 38 in VN."}, "notes": ["The spectrum is that of independent particles, without local fields or spin–orbit coupling. The free electrons' damping isn't calculated, but taken as 0.1 eV. The transitions between bands are smeared by 0.1 eV, and their lifetimes, which would smooth peaks and dips, are left out.", "A reflectance is a flat surface's at normal incidence, and the colour is that of its mirror reflection in daylight. They and ε are means over polarisations. The film is free-standing and has that mean ε, and the sunlight is AM1.5G. The sphere is far smaller than the wavelength, and a value for a range is a mean over photon energy.", "These are the figures of the magnetic order that is given, and can change much with that order. The plasma energy and colour can be far off if the moments are false. Correlation, which makes the electrons of a narrow f band heavier, is left out, so the real plasma energies are probably lower. r²SCAN misplaces the f levels of Ce, so the transitions from or to them are unreliable.", "The lowest plasmon is taken as the first energy at which ε₁ rises through zero with an ε₂ under 2, or under 5 if that zero is sharp. The strongest peak of energy loss can lie far higher. Over 8 eV ε₁ often grazes zero, so the plasmon can be many eV wide, and another zero could have counted. Its energy hasn't been tested against measurement.", "The remaining notes are on the crystal's structure and ground state.", "r²SCAN leaves the 4f electron of trivalent Ce at the Fermi level, which can make an insulator a metal. A partly filled 4f shell has several states in r²SCAN, and a calculation can end in one that is up to 0.1 eV per atom above the lowest.", "r²SCAN can give a metal moments that are too large, or that the real one lacks, and can choose the wrong order."], "structure": {"cell": {"a": 3.983, "b": 7.007, "c": 9.531}, "sites": [["Ce", "2a", 0, 0, 0], ["Ni", "4j", 0.5, 0, 0.2614], ["Al", "2d", 0.5, 0, 0.5], ["Al", "8l", 0, 0.1893, 0.3409]], "relaxed_in": "r²SCAN", "starting_structure": "a measured one from the Crystallography Open Database"}, "values": {"unscreened_plasma_energy_of_free_electrons_eV": 3.79, "least_unscreened_plasma_energy_over_polarisations_eV": 3.51, "polarisation_of_plasmon_and_onset": "along a", "lowest_plasmon_eV": 15.08, "interband_onset_eV": null, "reflectance_percent": {"450 nm": 53, "550 nm": 54, "633 nm": 54, "650 nm": 54}, "permittivity_at_633_nm": {"ε1": 2.1, "ε2": 23}, "interband_ε2": {"0.5 eV": 55, "0.75 eV": 42, "1 eV": 29, "1.25 eV": 23, "1.5 eV": 23, "2 eV": 22, "3 eV": 17, "5 eV": 9.4}, "colour_CIELAB": {"L*": 78, "a*": 0, "b*": 1, "C*": 1}, "sunlight_absorbed_by_an_opaque_piece_percent": 43, "daylight_through_a_10_nm_film_percent": 21, "width_of_hyperbolic_range_eV": 0.0, "absorption_of_a_small_sphere_in_water_um2_per_um3": {"400 to 700 nm": 13, "700 to 1350 nm": 5.5}, "mean_interband_ε2_from_800_to_2500_nm": 32}, "ground_state": {"method": "r²SCAN", "program": "dft", "energy_above_hull_meV_per_atom": 0, "magnetic_order": "antiferromagnetic"}, "notes_on_the_results": {"notes": ["The free electrons' plasma energy is 3.79 eV (4.3 along a, 3.5 along b and 3.5 along c). The plasmon is given for light polarised along a, where the crystal conducts best. That polarisation's ε₁ first rises through zero at 1.39 eV, but with an ε₂ of 20 that is too damped to count as a plasmon. The lowest zero that is sharp, or has little loss, is the plasmon at 15.08 eV.", "For light polarised along a, the ε₂ of the transitions between bands is already over 1 at 0.3 eV, the lowest energy that is looked at, so no onset is given. A clear window, in which it stays under 1 just above the plasmon, is looked for only where the plasmon lies under 5 eV.", "At 633 nm, depending on the polarisation, it reflects 53% along a, 56% along b and 54% along c, a contrast of 2 points by the unrounded values.", "The absorption of a small sphere of it in water has no strong, clear peak between 0.5 and 5 eV, but rises to 56 μm² per μm³ by 5 eV. The sphere's plasmon needs ε₁ near −3.5 and a small ε₂.", "From 2.23 eV to 2.82 eV, ε₁ is negative for one polarisation and positive for another, and that is the widest of several such stretches. But to count as hyperbolic it has to be larger in size than ε₂ in both, and no such range is 0.05 eV wide. Within that stretch it comes nearest at 2.60 eV, where ε is 2.7 + 18i along a, −1.0 + 20i along b and −3.3 + 17i along c."]}, "run_times": {"this_property": ["r²SCAN single point with independent-particle optics (16 atoms, 540 k-points, 124 empty bands, spin-polarised): 98 min on 16 vCPUs (AMD EPYC)."]}}